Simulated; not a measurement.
{"formula": "NbBe3", "space_group": "R-3m", "property": "plasma frequency and Fermi velocity", "method": {"name": "r²SCAN", "program": "The DFT code and BoltzTraP2 26.3.1", "known_error": "In our tests on 28 metals, its plasma frequencies missed the measured ones by 13% in the median and were mostly too high, most of all in the magnets Fe and FeSn, at 1.7 and 2.6 times the measured."}, "notes": ["BoltzTraP2 interpolated the bands from 512 irreducible k-points. The sums over the Fermi surface are at 300 K, without spin–orbit coupling. The plasma frequency is Drude's, unscreened. All electrons are taken to have one mean free path λ, which isn't calculated. Correlations that make electrons heavier are left out."], "values": {"plasma_frequency_eV": 3.28, "rms_fermi_velocity_1e5_m_per_s": 3.92, "resistivity_times_mean_free_path_1e-16_ohm_m2": 19.2, "lowest_plasma_frequency_eV": 2.84, "highest_plasma_frequency_eV": 3.48, "resistivity_times_mean_free_path_along_best_axis_1e-16_ohm_m2": 17.4, "resistivity_times_mean_free_path_along_worst_axis_1e-16_ohm_m2": 24.3}, "structure": {"cell": {"a": 4.562, "c": 21.001}, "sites": [["Nb", "3a", 0, 0, 0], ["Nb", "6c", 0, 0, 0.1399], ["Be", "3b", 0, 0, 0.5], ["Be", "6c", 0, 0, 0.3344], ["Be", "18h", 0.1639, 0.8361, 0.252]], "relaxed_in": "r²SCAN", "starting_structure": "a calculated one from the Materials Project"}, "ground_state": {"method": "r²SCAN", "program": "dft", "energy_above_hull_meV_per_atom": 0, "magnetic_order": "none"}, "notes_on_the_results": {"notes": ["The plasma frequency is 3.48 eV in the ab plane and 2.84 along c, with a root mean square of 3.28.", "The resistivity times λ is 17.4 × 10⁻¹⁶ Ω m² in the ab plane and 24.3 along c, with a harmonic mean of 19.2."]}, "run_times": {"this_property": ["r²SCAN single point with band energies (12 atoms, 392 k-points, bands at 80 k-points): 9 s on 4 vCPUs (AMD EPYC).", "r²SCAN single point with band energies, 4 runs (12 atoms, 392 k-points): from 6 s (bands at 196 k-points) to 9 s (bands at 512 k-points) on 16 vCPUs (AMD EPYC), summing to 28 s.", "BoltzTraP2, band interpolation and Boltzmann transport, 3 runs (12 atoms, 4 bands): from 3 s (80 irreducible k-points) to 5 s (512 irreducible k-points) on 4 vCPUs (Intel Xeon), summing to 12 s.", "Together these used 8.9 vCPU-minutes."]}}